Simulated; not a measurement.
{"material": "amorphous Si₅₄B₄₆ at 2.267 g/cm³", "family": "covalent amorphous films", "design": {"base": "B", "second": "Si", "second_percent": 54, "third": null, "third_percent": 0, "fourth": null, "fourth_percent": 0, "packing": 96}, "nominal_atomic_percent": {"B": 46.0, "Si": 54.0}, "method": "One cell of this glass, which learned potentials quenched from the melt and DFT then relaxed. One cell's values scatter about the glass's. Springs hindered gas molecules from forming while it was hot, and where there is Si they also hinder any O from bonding to C or H. The density is an input. So fast a quench leaves far more dangling bonds than a real film has, and the composition may really crystallise or unmix. VASP then calculated the cells in r²SCAN+rVV10 at one k-point, without spin. A cell counts as relaxed if no force is over 0.15 eV/Å. A learned potential proposes how the ions follow a strain or a field, and directions in which it slides are pinned. That can leave one cell's modulus a fifth too high. The moduli are Voigt's averages, an upper bound. Neighbours are counted within 0.4 Å of the sum of their covalent radii but not across four-membered rings, and their means are over the atoms other than hydrogen. The mean bond length averages each kind of bond's median, and leaves out bonds to hydrogen. The formation energy is from the elements' crystals and molecules, whose runs had their own cutoff and k-meshes, with no correction. The electrons' responses are plain r²SCAN's. The spectrum is of independent electrons on a finer mesh, with the empty bands raised by HSE06's shift. The index is at 633 nm, from ε∞ in a finite field, with that spectrum's dispersion. A defect's absorption can pull a cell's index below √ε∞.", "check_against_measurements": {"summary": "Against measurements on deposited films, at their measured densities, this method's mean error, and its root-mean-square error in a change, were: Young's modulus 15% high and 31% (9 cases, and 4 with no value); index 31% high and 76% (10 cases, and 7 with no value); dielectric constant κ 4% low and 23% (13 cases, and 1 with no value). Over amorphous materials of all sorts, they were 1% high and 2% for 50 bond lengths, and 1% high and 13% for 53 coordination numbers. The index did no better than predicting no change. No formation energy or thermal conductivity was compared.", "properties": {"Young's modulus": {"bar": "missed, with an error in a change of 31%, against a bar of 22% and 143% for predicting no change", "least_change_taken_as_resolved": "37%"}, "dielectric constant κ": {"bar": "missed, with an error in a change of 23%, against a bar of 15% and 40% for predicting no change", "least_change_taken_as_resolved": "27%"}, "mean bond length": {"bar": "missed, with an error in a change of 2.7% among films, against a bar of 2% and 22% for predicting no change", "least_change_taken_as_resolved": "4%"}, "mean coordination number": {"bar": "missed, with an error in a change of 13% (15% among films), against a bar of 10% and 69% for predicting no change", "least_change_taken_as_resolved": "17%"}}, "failed": {"refractive index": "an error in a change of 76%, against a bar of 3.5% and 18% for predicting no change"}}, "atoms_in_the_cell": {"B": 46, "Si": 54}, "density_g_per_cm3": 2.267, "youngs_modulus_gpa": 149.603, "mean_coordination": 4.58, "mean_bond_length_angstrom": 2.073, "formation_energy_ev_per_atom": 0.325, "pressure_gpa": -4.819, "bulk_modulus_gpa": 85.667, "shear_modulus_gpa": 61.873, "failures": [], "structure_from_the_learned_potential": {"cubic_cell_side_angstrom": 11.383, "positions_angstrom": {"B": [[5.181, 0.396, 2.122], [7.877, 1.384, 3.317], [5.6, 11.005, 5.035], [7.489, 6.301, 3.515], [1.957, 1.707, 9.228], [11.027, 8.905, 7.339], [0.462, 2.53, 9.202], [1.896, 8.285, 9.639], [4.016, 1.342, 3.144], [4.709, 11.192, 3.649], [5.062, 7.746, 4.186], [9.289, 11.378, 0.782], [0.293, 10.611, 7.179], [6.352, 6.351, 2.071], [4.887, 4.33, 4.407], [7.539, 3.569, 5.814], [11.164, 0.119, 5.596], [10.541, 2.053, 8.299], [10.021, 10.248, 6.756], [6.538, 7.715, 3.189], [0.291, 4.055, 10.124], [0.705, 8.209, 4.248], [4.985, 2.708, 3.737], [6.717, 1.214, 1.892], [9.698, 8.529, 6.172], [1.502, 10.919, 5.939], [7.722, 0.591, 0.534], [1.137, 11.312, 4.271], [1.284, 9.198, 6.516], [1.94, 9.642, 4.773], [6.442, 10.942, 1.368], [0.94, 9.822, 3.318], [7.803, 2.545, 4.496], [5.003, 7.348, 2.5], [5.334, 2.015, 9.82], [2.481, 0.404, 10.226], [10.33, 7.992, 4.535], [9.151, 3.166, 5.47], [4.597, 1.102, 4.87], [10.695, 9.227, 3.276], [0.019, 7.769, 5.97], [6.666, 2.627, 2.931], [6.644, 7.203, 4.859], [8.529, 3.498, 7.184], [5.134, 2.147, 1.952], [10.909, 10.992, 3.737]], "Si": [[10.333, 4.259, 0.253], [11.123, 5.59, 8.851], [8.357, 11.225, 7.297], [6.694, 6.055, 0.142], [4.485, 0.14, 9.861], [3.243, 6.447, 6.931], [5.624, 2.769, 5.783], [4.333, 10.38, 7.801], [1.994, 1.4, 3.043], [5.615, 9.864, 11.254], [6.315, 4.581, 2.926], [2.735, 8.581, 7.802], [9.456, 10.047, 4.791], [6.4, 10.105, 6.676], [1.884, 9.275, 1.59], [7.119, 6.77, 8.291], [1.931, 3.039, 10.811], [1.734, 6.391, 3.508], [10.124, 4.296, 4.133], [4.882, 3.106, 8.101], [10.656, 2.06, 6.257], [6.59, 5.198, 5.177], [7.632, 8.063, 6.379], [10.971, 0.046, 11.168], [7.252, 8.03, 10.346], [1.554, 9.999, 10.756], [0.846, 5.925, 6.784], [9.518, 9.464, 1.546], [1.059, 3.637, 6.056], [8.123, 4.248, 10.734], [2.874, 7.06, 10.955], [9.751, 0.894, 2.555], [3.857, 6.099, 4.584], [1.176, 3.895, 3.7], [4.059, 8.434, 1.088], [4.446, 3.054, 11.371], [10.628, 3.062, 2.256], [7.348, 9.405, 2.424], [4.019, 9.443, 4.39], [10.387, 6.433, 1.16], [3.224, 0.578, 6.376], [0.433, 0.371, 8.973], [1.314, 6.982, 1.306], [11.29, 7.978, 9.223], [9.511, 6.442, 3.434], [8.775, 5.023, 8.532], [2.67, 2.536, 7.517], [4.586, 5.397, 10.641], [9.59, 8.077, 11.003], [7.275, 1.994, 10.433], [8.584, 1.852, 8.429], [7.394, 11.012, 4.148], [4.996, 5.48, 8.292], [1.456, 1.125, 0.704]]}}, "structure_relaxed_by_dft": {"cubic_cell_side_angstrom": 11.383, "positions_angstrom": {"B": [[5.13, 0.403, 2.106], [7.824, 1.378, 3.379], [5.771, 11.252, 4.972], [7.472, 6.292, 3.521], [2.127, 1.391, 9.209], [11.063, 8.91, 7.357], [1.123, 2.692, 9.18], [1.954, 8.32, 9.654], [3.958, 1.365, 3.129], [4.687, 11.18, 3.664], [5.047, 7.763, 4.252], [9.273, 11.335, 0.702], [0.241, 10.663, 7.149], [6.293, 6.321, 2.097], [4.849, 4.339, 4.417], [7.531, 3.591, 5.85], [11.15, 0.139, 5.599], [10.751, 2.392, 8.904], [9.994, 10.243, 6.761], [6.486, 7.685, 3.196], [11.333, 3.832, 9.718], [0.665, 8.206, 4.278], [4.954, 2.745, 3.662], [6.729, 1.234, 1.912], [9.679, 8.543, 6.233], [1.5, 10.946, 5.94], [7.789, 0.701, 0.534], [1.072, 11.321, 4.275], [1.29, 9.235, 6.543], [1.868, 9.619, 4.778], [6.443, 10.977, 1.428], [0.864, 9.811, 3.349], [7.816, 2.447, 4.653], [4.908, 7.291, 2.6], [5.443, 1.975, 9.758], [2.714, 0.306, 10.35], [10.293, 7.959, 4.555], [9.142, 3.209, 5.484], [4.532, 1.109, 4.855], [10.616, 9.216, 3.31], [11.381, 7.78, 5.985], [6.588, 2.627, 2.887], [6.638, 7.231, 4.899], [8.514, 3.601, 7.198], [5.099, 2.147, 1.925], [10.842, 10.975, 3.752]], "Si": [[10.378, 4.197, 0.154], [10.992, 5.64, 8.759], [8.443, 11.355, 7.393], [6.665, 6.043, 0.16], [4.662, 0.06, 9.876], [3.225, 6.463, 6.934], [5.614, 2.764, 5.706], [4.382, 10.433, 7.757], [1.915, 1.406, 3.055], [5.69, 9.753, 11.334], [6.322, 4.574, 2.968], [2.785, 8.616, 7.798], [9.389, 10.022, 4.829], [6.499, 10.285, 6.66], [1.798, 9.215, 1.625], [7.038, 6.861, 8.311], [2.254, 2.548, 10.893], [1.69, 6.398, 3.514], [10.11, 4.274, 4.077], [4.962, 3.09, 8.047], [10.604, 2.101, 6.185], [6.552, 5.228, 5.206], [7.602, 8.142, 6.408], [10.94, 0.018, 10.989], [7.299, 8.012, 10.415], [1.524, 10.012, 10.822], [0.824, 5.942, 6.777], [9.497, 9.441, 1.535], [1.025, 3.654, 6.105], [8.132, 4.3, 10.746], [2.89, 7.03, 10.962], [9.678, 0.843, 2.539], [3.786, 6.087, 4.58], [1.14, 3.884, 3.733], [4.014, 8.398, 1.154], [4.536, 3.028, 11.333], [10.536, 3.008, 2.196], [7.301, 9.273, 2.247], [3.878, 9.388, 4.211], [10.427, 6.37, 1.12], [3.184, 0.624, 6.407], [0.309, 0.587, 8.793], [1.321, 6.925, 1.293], [11.32, 7.984, 9.256], [9.505, 6.422, 3.395], [8.675, 5.142, 8.519], [2.684, 2.638, 7.545], [4.591, 5.371, 10.623], [9.646, 8.048, 11.002], [7.354, 2.06, 10.415], [8.79, 2.03, 8.465], [7.385, 10.883, 3.911], [4.984, 5.47, 8.262], [1.375, 0.909, 0.789]]}}, "run_times": ["melt and quenches on learned NEPs in LAMMPS, and an anneal on PET-MAD-S 1.6, 6 runs (100 atoms): 2,194 to 4,531 s each on 4 vCPUs (AMD EPYC, Intel Xeon).", "r²SCAN+rVV10 relaxation in VASP, 6 runs (100 atoms): 319 to 871 s each on 16 vCPUs (AMD EPYC, Intel Xeon).", "r²SCAN response to a field in VASP, with no result, 3 runs: 39 to 54 s each on 16 vCPUs (AMD EPYC, Intel Xeon).", "r²SCAN+rVV10 elastic constants in VASP, 6 runs (100 atoms): 568 to 1,087 s each on 16 vCPUs (AMD EPYC).", "HSE06 levels in VASP, 4 runs (100 atoms): 44 to 87 s each on 16 vCPUs (AMD EPYC, Intel Xeon).", "r²SCAN optical spectrum in VASP, 4 runs (100 atoms): 339 to 391 s each on 16 vCPUs (AMD EPYC).", "r²SCAN response to a field in VASP (100 atoms): 1,784 s on 16 vCPUs (AMD EPYC).", "r²SCAN+rVV10 force constants in VASP (100 atoms): 391 s on 16 vCPUs (AMD EPYC)."]}